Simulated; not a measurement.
{"formula": "BaSrGa4O8", "space_group": "Imm2", "property": "infrared spectrum", "method": {"name": "r²SCAN, from the harmonic vibrations at Γ and the Born charges", "program": "dft", "known_error": "In our tests of r²SCAN on 200 measured infrared and Raman lines of 41 crystals, half of the frequencies were within 1.6% and nine in ten within 7%, soft ones worst, but no intensity was compared with a measurement."}, "notes": ["By symmetry, the optical modes are 8A2, seen in Raman spectra alone; and 11A1 + 10B1 + 10B2, seen in both Raman and infrared spectra.", "Only a few kinds of bond are examined in naming a mode's motion, so it may also stretch others.", "The lines are at their harmonic, transverse frequencies. Stability away from Γ wasn't calculated. Intensities are areas, averaged over directions and for a mole of the formula as it's written. A relative one has the largest as 100, and is null where symmetry forbids the line. Brackets give the direction of the field that is absorbed. Only the main shares of the kinetic energy are given.", "The remaining notes are on the crystal's structure and ground state.", "The gap in r²SCAN is typically 20 to 30% too narrow, by our tests."], "structure": {"cell": {"a": 8.446, "b": 9.281, "c": 5.239}, "sites": [["Ba", "2a", 0, 0, 0], ["Sr", "2b", 0, 0.5, 0.4354], ["Ga", "8e", 0.2068, 0.3324, 0.9613], ["O", "4c", 0.2026, 0, 0.5822], ["O", "4d", 0, 0.3223, 0.0701], ["O", "8e", 0.2131, 0.3319, 0.6098]], "relaxed_in": "r²SCAN", "starting_structure": "a calculated one, made by putting other elements into a structure from the Materials Project or the Crystallography Open Database and relaxing it with the learned potential PET-OMat"}, "values": {"infrared_active_lines": 31, "strongest_line_cm-1": 651, "its_intensity_km_per_mol": 968, "total_intensity_km_per_mol": 7560, "highest_polar_longitudinal_frequency_cm-1": 819, "lines": [{"frequency_cm-1": 74, "symmetry": "A1 (∥ c)", "relative_intensity": 6, "raman_active": true, "kinetic_energy": "Ba 78%"}, {"frequency_cm-1": 82, "symmetry": "B2 (∥ b)", "relative_intensity": 6, "raman_active": true, "kinetic_energy": "Ba 64%, Sr 18%"}, {"frequency_cm-1": 92, "symmetry": "B1 (∥ a)", "relative_intensity": 13, "raman_active": true, "kinetic_energy": "Ba 73%, Ga 16%"}, {"frequency_cm-1": 111, "symmetry": "A1 (∥ c)", "relative_intensity": 11, "raman_active": true, "kinetic_energy": "O 53%, Sr 32%"}, {"frequency_cm-1": 116, "symmetry": "B1 (∥ a)", "relative_intensity": 7, "raman_active": true, "kinetic_energy": "Sr 59%, O 29%"}, {"frequency_cm-1": 131, "symmetry": "A2", "relative_intensity": null, "raman_active": true, "kinetic_energy": "Ga 83%, O 17%"}, {"frequency_cm-1": 131, "symmetry": "B2 (∥ b)", "relative_intensity": 14, "raman_active": true, "kinetic_energy": "O 32%, Ga 29%, Sr 27%"}, {"frequency_cm-1": 145, "symmetry": "A2", "relative_intensity": null, "raman_active": true, "kinetic_energy": "Ga 87%"}, {"frequency_cm-1": 167, "symmetry": "B2 (∥ b)", "relative_intensity": 16, "raman_active": true, "kinetic_energy": "O 88%"}, {"frequency_cm-1": 174, "symmetry": "A1 (∥ c)", "relative_intensity": 3, "raman_active": true, "kinetic_energy": "Sr 37%, O 34%, Ga 28%"}, {"frequency_cm-1": 178, "symmetry": "B1 (∥ a)", "relative_intensity": 6, "raman_active": true, "kinetic_energy": "O 59%, Ga 33%"}, {"frequency_cm-1": 183, "symmetry": "A2", "relative_intensity": null, "raman_active": true, "kinetic_energy": "Ga 74%, O 26%"}, {"frequency_cm-1": 190, "symmetry": "B2 (∥ b)", "relative_intensity": 0, "raman_active": true, "kinetic_energy": "Ga 35%, Sr 35%, O 30%"}, {"frequency_cm-1": 223, "symmetry": "B1 (∥ a)", "relative_intensity": 10, "raman_active": true, "kinetic_energy": "Ga 44%, O 40%, Sr 15%"}, {"frequency_cm-1": 224, "symmetry": "A1 (∥ c)", "relative_intensity": 4, "raman_active": true, "kinetic_energy": "O 86%"}, {"frequency_cm-1": 227, "symmetry": "A2", "relative_intensity": null, "raman_active": true, "kinetic_energy": "O 87%"}, {"frequency_cm-1": 249, "symmetry": "A1 (∥ c)", "relative_intensity": 12, "raman_active": true, "kinetic_energy": "Ga 68%, O 27%"}, {"frequency_cm-1": 250, "symmetry": "B2 (∥ b)", "relative_intensity": 0, "raman_active": true, "kinetic_energy": "Ga 76%, O 21%"}, {"frequency_cm-1": 260, "symmetry": "B1 (∥ a)", "relative_intensity": 0, "raman_active": true, "kinetic_energy": "Ga 62%, O 37%"}, {"frequency_cm-1": 288, "symmetry": "A1 (∥ c)", "relative_intensity": 3, "raman_active": true, "kinetic_energy": "O 60%, Ga 39%"}, {"frequency_cm-1": 304, "symmetry": "B1 (∥ a)", "relative_intensity": 60, "raman_active": true, "kinetic_energy": "O 62%, Ga 34%"}, {"frequency_cm-1": 332, "symmetry": "B2 (∥ b)", "relative_intensity": 59, "raman_active": true, "kinetic_energy": "O 80%, Ga 17%"}, {"frequency_cm-1": 334, "symmetry": "A1 (∥ c)", "relative_intensity": 0, "raman_active": true, "kinetic_energy": "O 79%, Ga 21%"}, {"frequency_cm-1": 394, "symmetry": "A1 (∥ c)", "relative_intensity": 59, "raman_active": true, "kinetic_energy": "O 74%, Ga 26%"}, {"frequency_cm-1": 401, "symmetry": "B2 (∥ b)", "relative_intensity": 0, "raman_active": true, "kinetic_energy": "O 56%, Ga 44%"}, {"frequency_cm-1": 477, "symmetry": "A2", "relative_intensity": null, "raman_active": true, "kinetic_energy": "O 88%", "motion": "stretches Ga–O"}, {"frequency_cm-1": 501, "symmetry": "B1 (∥ a)", "relative_intensity": 43, "raman_active": true, "kinetic_energy": "O 78%, Ga 22%", "motion": "stretches Ga–O"}, {"frequency_cm-1": 506, "symmetry": "A1 (∥ c)", "relative_intensity": 12, "raman_active": true, "kinetic_energy": "O 93%", "motion": "stretches Ga–O"}, {"frequency_cm-1": 525, "symmetry": "A1 (∥ c)", "relative_intensity": 76, "raman_active": true, "kinetic_energy": "O 78%, Ga 22%", "motion": "stretches Ga–O"}, {"frequency_cm-1": 532, "symmetry": "B2 (∥ b)", "relative_intensity": 73, "raman_active": true, "kinetic_energy": "O 78%, Ga 22%", "motion": "stretches Ga–O"}, {"frequency_cm-1": 547, "symmetry": "B1 (∥ a)", "relative_intensity": 14, "raman_active": true, "kinetic_energy": "O 78%, Ga 22%", "motion": "stretches Ga–O"}, {"frequency_cm-1": 651, "symmetry": "B2 (∥ b)", "relative_intensity": 100, "raman_active": true, "kinetic_energy": "O 89%", "motion": "stretches Ga–O"}, {"frequency_cm-1": 657, "symmetry": "A2", "relative_intensity": null, "raman_active": true, "kinetic_energy": "O 89%", "motion": "stretches Ga–O"}, {"frequency_cm-1": 664, "symmetry": "A2", "relative_intensity": null, "raman_active": true, "kinetic_energy": "O 87%", "motion": "stretches Ga–O"}, {"frequency_cm-1": 675, "symmetry": "B1 (∥ a)", "relative_intensity": 62, "raman_active": true, "kinetic_energy": "O 92%", "motion": "stretches Ga–O"}, {"frequency_cm-1": 678, "symmetry": "A1 (∥ c)", "relative_intensity": 74, "raman_active": true, "kinetic_energy": "O 90%", "motion": "stretches Ga–O"}, {"frequency_cm-1": 714, "symmetry": "B2 (∥ b)", "relative_intensity": 0, "raman_active": true, "kinetic_energy": "O 97%", "motion": "stretches Ga–O"}, {"frequency_cm-1": 788, "symmetry": "B1 (∥ a)", "relative_intensity": 38, "raman_active": true, "kinetic_energy": "O 95%", "motion": "stretches Ga–O"}, {"frequency_cm-1": 792, "symmetry": "A2", "relative_intensity": null, "raman_active": true, "kinetic_energy": "O 94%", "motion": "stretches Ga–O"}]}, "ground_state": {"method": "r²SCAN", "program": "dft", "energy_above_hull_meV_per_atom": 0, "magnetic_order": "none"}, "notes_on_the_results": {"notes": ["The Born charges, as means over directions and each element's atoms, are 2.68 for Ba, 2.46 for Sr, 2.67 for Ga and −1.98 for O. A line's dipole needn't follow from the mean Born charges, since their principal values run from −2.69 to −1.45 for O."]}, "run_times": {"this_property": ["r²SCAN DFPT Γ-point phonons, permittivity and Born charges with their ground state (14 atoms, 45 k-points, further k-points of its own for the field's response): 36 s on 16 vCPUs (AMD EPYC)."]}}